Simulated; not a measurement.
{"material": "W(110) on PtSi(011) (MnP structure)", "family": "metal films on silicides and a germanide", "design": {"metal": "W(110)", "substrate": "PtSi(011)"}, "interface": "W(110) on PtSi(011) (MnP structure)", "metal_structure": "bcc", "model": "A clean film on a clean face, at 0 K. It is strained to a common cell with at least six of its atoms to a layer, and never to a smaller one or a multiple of that, even where the two lattices match, so it usually meets the face at many different sites. The work of adhesion is the work to part them, or twice the metal's surface energy if that is less. The contact angle follows from it by the Young–Dupré equation.", "method": "r²SCAN+rVV10 with PAW at 450 eV, in the DFT code. The learned potential PET-MAD searched for the face's reconstruction and the film's placing, and DFT relaxed the lowest that it found, with the ceramic's lower half held and the film's outer layers rigid. There is no dipole correction. Each material's crystal and surface energy, and an insulator's band edges, were calculated once beforehand, and aren't among this design's timed runs.", "check_against_measurements": {"summary": "No measurement of wetting was found for these crystals, so the values are unchecked. On insulating oxides and halides, the same method's changes were 0.73 J/m² off, against 0.84 for predicting none.", "properties": {}}, "work_of_adhesion_J_per_m2": 3.79, "work_to_part_J_per_m2": 3.79, "work_to_part_before_sides_relax_J_per_m2": 4.08, "work_to_part_by_PET_MAD_J_per_m2": 3.12, "given_back_as_sides_relax_J_per_m2": {"film": 0.09, "ceramic": 0.2}, "contact_angle_degrees": 92, "metal_surface_energy_J_per_m2": 3.91, "ceramic_surface_energy_mean_of_both_faces_J_per_m2": 1.5, "first_layer_above_highest_ceramic_atom_angstrom": 1.89, "first_layer_to_nearest_ceramic_atom": {"W–Si": {"least_angstrom": 2.41, "mean_angstrom": 2.64, "film_atoms": 11, "film_atoms_near_the_least": 8, "near_means_within_angstrom": 0.35}, "W–Pt": {"least_angstrom": 2.91, "mean_angstrom": 3.06, "film_atoms": 11, "film_atoms_near_the_least": 11, "near_means_within_angstrom": 0.35}}, "in_the_top_angstrom_of_a_cell_of_the_bare_face": "2 Si and 2 Pt", "area_angstrom2": 77.8, "film_principal_strains": [0.018, -0.0173], "angle_as_laid_between_film_shortest_in_plane_bond_and_face_shortest_repeat_degrees": 42.9, "k_mesh": [4, 2, 1], "crystals": ["PtSi is indexed in Pnma, with a = 5.602 Å, b = 3.598 Å, c = 5.934 Å, as DFT relaxed it. It started from the Crystallography Open Database's entry 2106969, which PET-MAD relaxed first."], "structure_relaxed_by_PET_MAD": {"cell_angstrom": [[0.0, 6.94, 0.0], [-11.204, 0.0, 0.0], [0.0, 0.0, 27.552]], "elements": ["Si", "Si", "Si", "Si", "Pt", "Pt", "Pt", "Pt", "Pt", "Pt", "Pt", "Pt", "Si", "Si", "Si", "Si", "Si", "Si", "Si", "Si", "Pt", "Pt", "Pt", "Pt", "Pt", "Pt", "Pt", "Pt", "Si", "Si", "Si", "Si", "Si", "Si", "Si", "Si", "Pt", "Pt", "Pt", "Pt", "Pt", "Pt", "Pt", "Pt", "Si", "Si", "Si", "Si", "W", "W", "W", "W", "W", "W", "W", "W", "W", "W", "W", "W", "W", "W", "W", "W", "W", "W", "W", "W", "W", "W", "W", "W", "W", "W", "W", "W", "W", "W", "W", "W", "W", "W", "W", "W", "W", "W", "W", "W", "W", "W", "W", "W"], "positions_angstrom": [[-3.781, 2.981, 5.501], [-9.383, 2.981, 5.501], [-4.62, 6.449, 5.5], [-10.222, 6.449, 5.5], [-2.814, 5.042, 6.463], [-8.416, 5.042, 6.463], [-5.586, 1.569, 6.464], [-11.189, 1.569, 6.464], [-11.165, 4.416, 6.581], [-5.563, 4.416, 6.581], [-2.838, 0.948, 6.579], [-8.44, 0.948, 6.579], [-1.79, 2.991, 7.358], [-7.392, 2.991, 7.358], [-1.009, 6.46, 7.358], [-6.612, 6.46, 7.358], [-3.863, 4.65, 8.529], [-9.465, 4.65, 8.529], [-4.541, 1.18, 8.53], [-10.143, 1.18, 8.53], [-2.833, 6.689, 9.333], [-8.436, 6.689, 9.333], [-5.57, 3.218, 9.333], [-11.172, 3.218, 9.333], [-0.062, 6.122, 9.594], [-5.625, 6.125, 9.669], [-2.759, 2.646, 9.658], [-8.344, 2.618, 9.665], [-1.838, 4.717, 10.518], [-7.374, 4.714, 10.444], [-1.026, 1.23, 10.546], [-6.581, 1.241, 10.572], [-3.777, 6.516, 11.652], [-9.386, 6.491, 11.546], [-4.576, 3.006, 11.635], [-10.181, 2.925, 11.521], [-2.736, 1.63, 12.539], [-8.396, 1.563, 12.618], [-5.584, 5.127, 12.492], [-0.035, 5.089, 12.255], [0.106, 0.967, 12.721], [-5.572, 1.018, 12.794], [-2.824, 4.416, 12.765], [-8.52, 4.398, 12.521], [-1.778, 6.467, 13.392], [-7.504, 6.425, 13.456], [-0.716, 3.121, 13.46], [-6.623, 3.184, 13.373], [-7.086, 1.854, 15.395], [-8.098, 4.444, 15.374], [-10.127, 2.563, 15.292], [-9.154, 6.964, 15.323], [-11.158, 5.069, 15.298], [-13.318, 3.174, 15.437], [-12.167, 7.642, 15.434], [-14.209, 5.703, 15.466], [-16.231, 3.796, 15.333], [-15.22, 8.181, 15.345], [-5.968, 6.305, 15.383], [-5.556, 1.585, 17.579], [-6.578, 4.107, 17.568], [-8.623, 2.225, 17.567], [-7.602, 6.634, 17.572], [-9.635, 4.753, 17.543], [-11.661, 2.875, 17.578], [-10.646, 7.284, 17.569], [-12.676, 5.383, 17.582], [-14.749, 3.477, 17.611], [-13.715, 7.912, 17.614], [-15.747, 6.008, 17.614], [-7.089, 1.91, 19.816], [-8.108, 4.433, 19.816], [-10.145, 2.541, 19.816], [-9.126, 6.957, 19.816], [-11.164, 5.064, 19.816], [-13.201, 3.172, 19.816], [-12.182, 7.588, 19.816], [-14.219, 5.695, 19.816], [-16.256, 3.802, 19.816], [-15.238, 8.219, 19.816], [-6.071, 6.326, 19.816], [-5.561, 1.594, 22.052], [-6.58, 4.118, 22.052], [-8.617, 2.225, 22.052], [-7.598, 6.642, 22.052], [-9.636, 4.749, 22.052], [-11.673, 2.856, 22.052], [-10.654, 7.272, 22.052], [-12.691, 5.38, 22.052], [-14.728, 3.487, 22.052], [-13.71, 7.903, 22.052], [-15.747, 6.011, 22.052]]}, "structure_relaxed_by_DFT": {"cell_angstrom": [[0.0, 6.94, 0.0], [-11.204, 0.0, 0.0], [0.0, 0.0, 27.552]], "elements": ["Si", "Si", "Si", "Si", "Pt", "Pt", "Pt", "Pt", "Pt", "Pt", "Pt", "Pt", "Si", "Si", "Si", "Si", "Si", "Si", "Si", "Si", "Pt", "Pt", "Pt", "Pt", "Pt", "Pt", "Pt", "Pt", "Si", "Si", "Si", "Si", "Si", "Si", "Si", "Si", "Pt", "Pt", "Pt", "Pt", "Pt", "Pt", "Pt", "Pt", "Si", "Si", "Si", "Si", "W", "W", "W", "W", "W", "W", "W", "W", "W", "W", "W", "W", "W", "W", "W", "W", "W", "W", "W", "W", "W", "W", "W", "W", "W", "W", "W", "W", "W", "W", "W", "W", "W", "W", "W", "W", "W", "W", "W", "W", "W", "W", "W", "W"], "positions_angstrom": [[-3.781, 2.981, 5.501], [-9.383, 2.981, 5.501], [-4.62, 6.449, 5.5], [-10.222, 6.449, 5.5], [-2.814, 5.042, 6.463], [-8.416, 5.042, 6.463], [-5.586, 1.569, 6.464], [-11.189, 1.569, 6.464], [-11.165, 4.416, 6.581], [-5.563, 4.416, 6.581], [-2.838, 0.948, 6.579], [-8.44, 0.948, 6.579], [-1.79, 2.991, 7.358], [-7.392, 2.991, 7.358], [-1.009, 6.46, 7.358], [-6.612, 6.46, 7.358], [-3.863, 4.65, 8.529], [-9.465, 4.65, 8.529], [-4.541, 1.18, 8.53], [-10.143, 1.18, 8.53], [-2.833, 6.689, 9.333], [-8.436, 6.689, 9.333], [-5.57, 3.218, 9.333], [-11.172, 3.218, 9.333], [-0.072, 6.133, 9.588], [-5.615, 6.136, 9.65], [-2.766, 2.65, 9.64], [-8.342, 2.619, 9.642], [-1.824, 4.708, 10.501], [-7.344, 4.703, 10.408], [-1.046, 1.231, 10.518], [-6.603, 1.229, 10.549], [-3.801, 6.508, 11.673], [-9.389, 6.473, 11.55], [-4.595, 2.97, 11.655], [-10.207, 2.926, 11.531], [-2.76, 1.627, 12.521], [-8.413, 1.55, 12.564], [-5.598, 5.084, 12.475], [-0.021, 5.071, 12.264], [0.065, 0.943, 12.662], [-5.645, 0.956, 12.763], [-2.821, 4.407, 12.713], [-8.482, 4.367, 12.434], [-1.79, 6.448, 13.357], [-7.566, 6.394, 13.449], [-0.729, 3.098, 13.446], [-6.617, 3.15, 13.362], [-7.143, 1.866, 15.356], [-8.172, 4.446, 15.324], [-10.161, 2.527, 15.3], [-9.194, 6.964, 15.328], [-11.168, 5.03, 15.269], [-13.356, 3.157, 15.395], [-12.188, 7.607, 15.377], [-14.271, 5.697, 15.408], [-16.248, 3.798, 15.336], [-15.262, 8.183, 15.29], [-5.999, 6.306, 15.356], [-5.594, 1.577, 17.538], [-6.613, 4.096, 17.527], [-8.661, 2.218, 17.543], [-7.636, 6.622, 17.536], [-9.673, 4.742, 17.515], [-11.698, 2.858, 17.539], [-10.687, 7.263, 17.543], [-12.719, 5.37, 17.536], [-14.78, 3.472, 17.576], [-13.75, 7.9, 17.565], [-15.778, 6.001, 17.575], [-7.123, 1.899, 19.782], [-8.142, 4.423, 19.782], [-10.179, 2.53, 19.782], [-9.16, 6.946, 19.782], [-11.197, 5.054, 19.782], [-13.234, 3.161, 19.782], [-12.216, 7.577, 19.782], [-14.253, 5.685, 19.782], [-16.29, 3.792, 19.782], [-15.272, 8.208, 19.782], [-6.104, 6.316, 19.782], [-5.595, 1.584, 22.017], [-6.614, 4.107, 22.017], [-8.651, 2.215, 22.017], [-7.632, 6.631, 22.017], [-9.669, 4.738, 22.017], [-11.707, 2.846, 22.017], [-10.688, 7.262, 22.017], [-12.725, 5.369, 22.017], [-14.762, 3.476, 22.017], [-13.744, 7.893, 22.017], [-15.781, 6.0, 22.017]]}, "notes_on_the_results": {"warnings": ["The ceramic itself would cleave for less than the work of adhesion, at 3.01 J/m²."]}, "run_times": ["search of a film's placings with PET-MAD (92 atoms): 98 s on 16 vCPUs (AMD EPYC).", "r²SCAN+rVV10 relaxation of a slab, 5 runs (44 to 92 atoms): 23 to 198 s each on 16 vCPUs (AMD EPYC)."]}